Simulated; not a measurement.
{"series": "desorption of a group V dimer, as the face changes (reaction: 2 As (top layer) → As₂(g) + a dimer vacancy; crystal: AlAs; cover of the other sites: none; at the two atoms of one dimer (bare As and bare As))", "what_changes": "the face", "about": "These values are gathered from the members' own records, and the series may have further members that aren't given here. A pair of members is compared in the methods that have both. The methods disagree on it if two put it in opposite orders, each by more than any stated margin, and it's otherwise too close to tell if one is within that margin. Signs are counted likewise. A percentage is null where the mean size is within the margin. Agreement between methods doesn't show that they're right.", "quantities": [{"quantity": "the reaction energy, in eV", "methods_and_checks": ["Plane-wave PAW DFT on slabs in the DFT code, with no zero-point terms. A learned potential proposed the structures, r²SCAN+rVV10 converged them, and any other method is a single point on those. This sort of step hasn't been checked against measurements. Where 17 of our saddles' energies from the gas were set against experiments, mostly for small molecules on silicon and metals, r²SCAN+rVV10 was off by 0.38 eV on average (70% of their mean size), and too low in 16. On the same structures the error was 0.30 eV (55%) in rev-vdW-DF2, 0.28 eV (51%) in RPBE. RPBE has no dispersion term, so can put a state that dispersion binds, as it does a large adsorbed molecule, far too high. The methods' agreement is therefore also counted without it."], "members": [{"member": "(001)-c(4×4)β", "note": "Its own record lists a doubt.", "r²SCAN+rVV10": 4.51, "HSE06-D3(BJ)": 5.05, "rev-vdW-DF2": 4.18, "RPBE": 3.46}, {"member": "(001)-β2(2×4)", "note": "Its own record lists a doubt.", "r²SCAN+rVV10": 4.27, "HSE06-D3(BJ)": 4.58, "rev-vdW-DF2": 3.74, "RPBE": 3.13, "ωB97M-V": 4.26}], "agreement": {"margin": 0.03, "all methods but RPBE": {"on_each_member's_sign": {"agree": 2, "disagree": 0}, "on_each_pair's_order": {"agree": 1, "disagree": 0}}, "all methods": {"on_each_member's_sign": {"agree": 2, "disagree": 0}, "on_each_pair's_order": {"agree": 1, "disagree": 0}}, "HSE06-D3(BJ) against r²SCAN+rVV10": {"on_each_member's_sign": {"agree": 2, "disagree": 0}, "on_each_pair's_order": {"agree": 1, "disagree": 0}, "mean_difference": 0.425, "mean_absolute_difference_as_percent_of_the_mean_size": 9.7, "mean_absolute_difference_in_changes_between_members_as_percent_of_their_mean_size": 95.8}, "rev-vdW-DF2 against r²SCAN+rVV10": {"on_each_member's_sign": {"agree": 2, "disagree": 0}, "on_each_pair's_order": {"agree": 1, "disagree": 0}, "mean_difference": -0.43, "mean_absolute_difference_as_percent_of_the_mean_size": 9.8, "mean_absolute_difference_in_changes_between_members_as_percent_of_their_mean_size": 83.3}, "RPBE against r²SCAN+rVV10": {"on_each_member's_sign": {"agree": 2, "disagree": 0}, "on_each_pair's_order": {"agree": 1, "disagree": 0}, "mean_difference": -1.09, "mean_absolute_difference_as_percent_of_the_mean_size": 24.9, "mean_absolute_difference_in_changes_between_members_as_percent_of_their_mean_size": 37.5}}}]}